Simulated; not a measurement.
{"formula": "CeMnNi4", "space_group": "F-43m", "property": "magnetic ground state among collinear orders", "method": {"name": "r²SCAN", "program": "dft", "known_error": "On compounds of Ce, Yb and the actinides in our tests, it told rightly whether a magnet has a net moment or is an antiferromagnet in 29 of 41, and gave moments to 30 of 43 that have no magnetic order."}, "notes": ["The moments are spins alone, and a site's is that within a sphere whose radius is about 0.4 of its atom's shortest bond.", "Moments that are too large can reverse the polarisation's sign, as they do in iron.", "r²SCAN leaves the 4f electron of trivalent Ce at the Fermi level, which can make an insulator a metal. A partly filled 4f shell has several states in r²SCAN, and a calculation can end in one that is up to 0.1 eV per atom above the lowest.", "In our tests r²SCAN made most magnetic metals' net moments too large, a few by over half. A weak moment can be several times too large, and even a large one may not be real.", "The moment on Ce is the spin alone, without the orbital moment, which opposes the spin and is usually larger."], "caution": "Some of these results are doubtful; see the notes after them.", "structure": {"cell": {"a": 6.913}, "sites": [["Ce", "4a", 0, 0, 0], ["Mn", "4c", 0.25, 0.25, 0.25], ["Ni", "16e", 0.6236, 0.6236, 0.6236]], "relaxed_in": "r²SCAN", "starting_structure": "a calculated one from the Materials Project"}, "values": {"magnetic_order": "ferromagnetic", "kind_of_order_is_decided_in_this_method": true, "net_moment_μB_per_formula_unit": 5.02, "magnetisation_T": 0.71, "site_moments_μB": {"Ce": -0.41, "Mn": 4.12, "Ni": 0.41}, "spin_polarisation_at_fermi_level_percent": -49, "list_of_orders": [{"order": "parallel spins", "energy_meV_per_magnetic_atom": 0}, {"order": "spins opposed in half of the Mn–Mn pairs at 4.89 Å and 2/3 at 6.91 Å (0.1 μB on Ce)", "energy_meV_per_magnetic_atom": 103}, {"order": "spins opposed in half of the Mn–Mn pairs at 4.89 Å and all at 6.91 Å (no moment on Ce)", "energy_meV_per_magnetic_atom": 103}]}, "measured": ["The measured magnetic order of its Mn atoms is ferromagnetic, at 17 K, by neutron diffraction, on a powder (Dhiman et al., arXiv:cond-mat/0610451, 2006).", "The measured net moment is 4.94 μB per formula unit, at 2 K, by magnetisation measurements (quoted by Dhiman et al., arXiv:cond-mat/0610451, 2006).", "A real order can be non-collinear, or repeat over a longer distance than any of the few arrangements that are calculated.", "A measured moment includes the orbital part, which a calculation without spin–orbit coupling leaves out.", "Measured: net moment 0.823 μB/atom (at 2 K, by magnetisation measurements).", "Measured: saturation moment per atom 0.8233 μB (cubic MgCu4Sn-type, 2 K, magnetization)."], "ground_state": {"method": "r²SCAN", "program": "dft", "energy_above_hull_meV_per_atom": 6}, "notes_on_the_results": {"notes": ["By their coarse meshes of k-points, the list's energies can be several meV off.", "The polarisation is averaged over about 0.1 eV, and is negative since it favours the minority spin.", "The opposed moments on Ce are too small to count in the order's name, and over 0.5 μB they would make it ferrimagnetic.", "This is the lowest state found from eight collinear starts. The list's distances and energies, per Mn, are from rougher runs with fewer k-points, on the structure relaxed from parallel spins. With the two compared states relaxed and with the full k-points, the best other state lies 100 meV per Mn higher. The list leaves out further states, from +117 up."]}}